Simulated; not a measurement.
{"series": "Mo(PhEt)2* → Mo(cyclo[C(CHCH3)CHCHCHCHCH])(PhEt)* + H* (PhEt is ethylbenzene, C8H10) on Mo(110)", "what_changes": "the layer that covers the face", "about": "These values are gathered from the members' own records, and the series may have further members that aren't given here. A pair of members is compared in the methods that have both. The methods disagree on it if two put it in opposite orders, each by more than any stated margin, and it's otherwise too close to tell if one is within that margin. Signs are counted likewise. A percentage is null where the mean size is within the margin. Agreement between methods doesn't show that they're right.", "quantities": [{"quantity": "the top above the free molecule, in eV", "methods_and_checks": ["Plane-wave PAW DFT. rev-vdW-DF2 made the structures and vibrations, from starts that learned potentials proposed, and r²SCAN+rVV10, optB88-vdW and RPBE are single points on those structures. optB88-vdW is close kin to rev-vdW-DF2, so their agreement shows little. RPBE has no dispersion, so it binds large fragments too weakly, to the slab and to each other. A star marks what is adsorbed. Energies are electronic, with no zero-point energy unless they say so. PET-MAD ran with D3 dispersion. A covered cell keeps its whole layer, and no barrier to getting through that is counted. Against 15 barriers of small molecules on Ru, Rh, Ir and NiAl, derived from measurements (three are those of functionals that match molecular beams, one of them RPBE), the mean absolute error was 0.41 eV (46% of the mean size) in rev-vdW-DF2, 0.50 (55%) in r²SCAN+rVV10, 0.35 (39%) in optB88-vdW and 0.16 (18%) in RPBE. On average rev-vdW-DF2 put the 7 from the gas 0.56 eV (77%) too low, the 5 splittings on the surface 0.29 eV (31%) too low and the 3 recombinations 0.28 eV (22%) too high. In rev-vdW-DF2, 29 differences between them of over 0.2 eV (0.87 on average) were 58% off, and 86% had the right sign. So rev-vdW-DF2 missed our pass mark (0.2 eV and 25%, with differences under 50% off and 85% right in sign). RPBE met it. Trends between faces are barely tested. No measured case had a halogen, a precursor or a large ligand, or was on Mo or a silicide. That check is of clean faces. Among spectators only two values were checked, water's binding among O on Ru and CO's barrier to burning among O on Rh (with 0.44 of a layer, against the measured 0.5), and the mean absolute error was 0.18 eV (20% of the mean size) in rev-vdW-DF2, 0.33 (37%) in r²SCAN+rVV10, 0.18 (21%) in optB88-vdW and 0.27 (30%) in RPBE. These are too few for a pass."], "members": [{"member": "none", "rev-vdW-DF2": -1.82, "r²SCAN+rVV10": -2.12, "optB88-vdW": -1.66, "RPBE": 0.68}, {"member": "PhEt*, 1 in the cell, or 0.6 a nm² (PhEt is ethylbenzene, C8H10)", "note": "Its own record lists doubts.", "rev-vdW-DF2": -1.71, "r²SCAN+rVV10": -1.99, "optB88-vdW": -1.61, "RPBE": 0.93}, {"member": "PhEt*, 2 in the cell, or 1.1 a nm² (PhEt is ethylbenzene, C8H10)", "note": "Its own record lists doubts.", "rev-vdW-DF2": -1.57, "r²SCAN+rVV10": -1.82, "optB88-vdW": -1.52, "RPBE": 1.41}, {"member": "CN*, 8 in the cell, or 4.6 a nm²", "note": "Its own record lists doubts.", "rev-vdW-DF2": -1.27, "r²SCAN+rVV10": -1.48, "optB88-vdW": -1.11, "RPBE": 1.8}, {"member": "H*, 8 in the cell, or 4.6 a nm²", "note": "Its own record lists doubts.", "rev-vdW-DF2": -1.72, "r²SCAN+rVV10": -2.02, "optB88-vdW": -1.57, "RPBE": 0.81}, {"member": "NH*, 8 in the cell, or 4.6 a nm²", "note": "Its own record lists doubts.", "rev-vdW-DF2": -0.99, "r²SCAN+rVV10": -1.19, "optB88-vdW": -0.87, "RPBE": 1.63}, {"member": "O*, 8 in the cell, or 4.6 a nm²", "note": "Its own record lists doubts.", "rev-vdW-DF2": -1.61, "r²SCAN+rVV10": -1.91, "optB88-vdW": -1.51, "RPBE": 1.03}, {"member": "CO*, 16 in the cell, or 9.1 a nm²", "note": "Its own record lists doubts.", "rev-vdW-DF2": -1.4, "r²SCAN+rVV10": -1.77, "optB88-vdW": -1.33, "RPBE": 2.53}, {"member": "H*, 16 in the cell, or 9.1 a nm²", "note": "Its own record lists doubts.", "rev-vdW-DF2": -1.62, "r²SCAN+rVV10": -1.93, "optB88-vdW": -1.45, "RPBE": 0.98}, {"member": "NH*, 16 in the cell, or 9.1 a nm²", "note": "Its own record lists doubts. ", "r²SCAN+rVV10": -0.73, "optB88-vdW": -0.24, "RPBE": 2.74}, {"member": "O*, 16 in the cell, or 9.1 a nm²", "note": "Its own record lists doubts.", "rev-vdW-DF2": -1.06, "r²SCAN+rVV10": -1.29, "optB88-vdW": -0.98, "RPBE": 1.83}]}]}